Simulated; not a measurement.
{"property": "adsorption energy", "adsorbate": "Si(nPr)(OMe)3", "adsorbate_name": "trimethoxy(propyl)silane", "adsorbate_formula": "C6H16O3Si", "surface": "W(110), with half a layer of O in threefold hollows (2×1)", "series": ["Adsorption of Si(nPr)(OMe)3 on metals with adsorbed O, changing the metal, with its usual cover of O"], "definition": "The energy of the slab with one adsorbate, less those of the relaxed clean slab and the free adsorbate, so that a negative one means binding. It has no zero-point, thermal or spin–orbit term.", "method": "Plane-wave PAW DFT, with a dipole correction and Gaussian smearing of 0.2 eV, extrapolated to none. r²SCAN+rVV10 relaxed the slabs at a cutoff of 570 eV with a shifted 2×2 mesh, and their energies are single points with a shifted 3×3 mesh. rev-vdW-DF2 and vdW-DF2 each relaxed the lowest structure and its references again, with no search of its own (so a looser form may be lower in it) and with the slab scaled to its own lattice, at 510 eV (570 for vdW-DF2). The free adsorbate is in a box, at Γ with 0.01 eV of smearing, relaxed from a conformer that the learned potential OrbMol chose. The DFT code's cutoffs are the middle of a smooth edge, and its single points have its search for lower electronic states. The slab's runs have no spin.", "slab": "The slab was cut from the bulk crystal, with 4 atomic layers. The lowest 2 are held at the bulk's places. Its pattern was then repeated in a wider cell. Its cell has 96 W and 12 O, and one adsorbate on one side, which is 0.59 per nm².", "search": "The learned potential PET-MAD with D3 and another learned potential proposed poses from 240 starts and 48 further moves. DFT took a few steps in 10 trials, and went on to relax 4. The search was for the whole molecule, and didn't look for its reactions, whose products may lie much lower. Starts were put in contact, so a barrier may lie between the gas and a structure here.", "known_errors": "This sort of face wasn't checked against measurements. On others r²SCAN+rVV10 mostly bound small adsorbates too strongly, with mean errors of 23% for atoms, radicals and CO on bare metals, 31% for other molecules there and 41% on bare conducting compounds. Against the RPA on its own structures, on Cu, Ru, Mo and TiN, r²SCAN+rVV10 bound molecules more strongly by 0.42 eV on average (44%, in 38 cases), and atoms and radicals by 0.45 eV (12%, in 17). rev-vdW-DF2 did so by 21% and 13%. In 70 random cases, two searches that were at least as thorough as this one differed by over 0.05 eV in five (by up to 1.2 eV, or about 50%), and in a sixth only one of them found a minimum with the molecule whole. So a lower structure is missed in a few per cent or more. In 25 cases, 1.3 to 2 times the area moved the energy by 0.02 eV on average (1%), and 0.19 at most. On ten metallic faces two more held layers moved CO's and O's energies by 0.06 eV on average (2%), and by 0.13 at most.", "adsorption_energy_eV": {"r²SCAN+rVV10": -1.64, "rev-vdW-DF2": -1.34, "vdW-DF2": -1.07}, "agreement": "The 3 functionals agree on the sign. They span 0.57 eV, or 35% of r²SCAN+rVV10's value.", "log10_of_the_desorption_rate_per_s": {"about": "Only an estimate, which takes the binding energy for the barrier. Its prefactor of 1e16 per second is assumed, and could be off by two or three powers of ten. Each 0.1 eV of error in the energy is about another, and r²SCAN+rVV10 mostly binds too strongly, so the true rate is probably higher, and may lie outside the range. A reaction may come first.", "150 °C": {"r²SCAN+rVV10": -4, "range_over_the_functionals": [-4, 3]}, "300 °C": {"r²SCAN+rVV10": 2, "range_over_the_functionals": [2, 7]}}, "in_r²SCAN+rVV10": {"geometry": {"about": "A bond here is a distance within 0.4 Å of the sum of two covalent radii, or 0.3 Å with H.", "binding": "2 of its O are each bonded to 1 W of the surface.", "bonds_to_the_surface": {"adsorbate O (which had bonds to 1 C and 1 Si) to surface W (which had 1 O among its neighbours)": {"ang": [2.39, 2.42], "bond_index_ICOBI": [0.19, 0.18]}}, "height_of_its_lowest_O_over_the_outermost_O_ang": 1.19, "its_most_changed_bonds_free_and_adsorbed_ang": {"Si–O": [[1.628, 1.674], [1.63, 1.674], [1.643, 1.62]], "C–O": [[1.418, 1.459], [1.421, 1.457], [1.418, 1.434]]}, "largest_move_in_the_slab_but_for_H_ang": {"O": 0.1}, "shortest_distance_to_its_periodic_images_ang": 6.46}, "parts_of_the_energy_eV": {"straining_the_slab": 0.2, "straining_the_adsorbate": 0.3, "between_its_periodic_images_without_the_slab": 0.0, "joining_the_two_in_those_shapes": -2.14}, "rVV10's_term_within_the_whole_eV": -0.91, "bader_charges_e": {"net_on_the_adsorbate's_atoms": 0.07, "at_its_closest_bonds_before_and_after": {"adsorbate O (which had bonds to 1 C and 1 Si)": [-1.42, -1.39], "surface W (which had 1 O among its neighbours)": [0.39, 0.53]}}, "dipole_of_the_free_adsorbate_debye": 1.21, "work_function_clean_and_covered_eV": [5.13, 4.12], "d_band_centre_of_the_clean_site_from_the_fermi_level_eV": {"W": -0.18}, "other_relaxed_structures": [{"binding": "2 of its O are each bonded to 1 W of the surface.", "closest_bonds": ["adsorbate O (which had bonds to 1 C and 1 Si) to surface W (which had 1 O among its neighbours), 2.40 Å", "adsorbate O (which had bonds to 1 C and 1 Si) to surface W (which had 1 O among its neighbours), 2.44 Å"], "energy_from_the_same_zero_eV": -1.59}, {"binding": "Its O is near enough to the surface's W for a long or partial bond.", "closest_bonds": ["adsorbate O (which had bonds to 1 C and 1 Si) to surface W (which had 1 O among its neighbours), 2.68 Å"], "energy_from_the_same_zero_eV": -1.08}], "structure": {"about": "In Å, from the slab's nearest atom, with z along the outward normal.", "cell_ang": [[13.78, 0.0, 0.0], [-3.989, 12.308, 0.0], [0.0, 0.0, 32.0]], "adsorbate": ["Si -0.94 -2.97 2.20", "C -4.68 -4.57 3.32", "C -3.64 -3.49 3.07", "C -2.23 -4.09 2.90", "H -5.68 -4.15 3.44", "H -4.72 -5.26 2.47", "H -4.45 -5.16 4.21", "H -3.93 -2.93 2.17", "H -3.64 -2.78 3.90", "H -1.88 -4.48 3.85", "H -2.30 -4.94 2.21", "C 1.01 -1.39 3.15", "O -0.10 -2.26 3.38", "H 1.27 -0.92 4.09", "H 0.75 -0.62 2.41", "H 1.86 -1.95 2.77", "C 0.84 -4.84 1.94", "O 0.10 -3.83 1.21", "H 0.48 -5.83 1.65", "H 1.90 -4.73 1.70", "H 0.70 -4.70 3.02", "C -2.19 -0.68 1.91", "O -1.57 -1.79 1.19", "H -2.27 -0.92 2.97", "H -1.59 0.21 1.76", "H -3.20 -0.54 1.50"], "nearest_atoms_of_the_slab": ["O 0.00 0.00 0.00", "W -1.10 -1.40 -1.12", "W 0.71 -3.46 -1.11", "O 3.56 -4.18 0.00", "O -1.87 1.98 -0.01", "O -3.33 -4.19 -0.02", "O -5.13 -2.13 0.00", "O -1.51 -6.24 -0.01", "O 1.80 -2.07 0.01", "W 0.13 -6.58 -1.18", "O 0.30 -8.29 -0.01", "W -2.91 0.68 -1.22", "W -1.70 -4.54 -1.18", "W 2.53 -5.48 -1.21", "W -3.51 -2.47 -1.18", "W -5.30 -0.41 -1.16", "W -0.22 1.65 -1.17", "W 1.60 -0.40 -1.17", "W -4.37 -5.49 -1.21"]}}, "as_the_other_functionals_relaxed_it": {"rev-vdW-DF2": {"lattice_longer_by_percent": 0.3, "bond_from_its_O_to_W_ang": 2.41}, "vdW-DF2": {"lattice_longer_by_percent": 2.7, "binding": "1 of its O is bonded to 1 W of the surface.", "bond_from_its_O_to_W_ang": 2.64}}, "orbital_levels_from_the_vacuum_eV": {"about": "An empty level within 1.2 eV of the vacuum is left out.", "r²SCAN+rVV10": {"free_adsorbate": {"highest_filled": -6.64}}}, "runs_below": "They are those on the slab with its adsorbate, and any that ran out of memory. The references' had like inputs, and are left out with their warnings. The first steps were stopped after six on purpose, which the DFT code can call a failure.", "run_times": ["relaxations with a learned potential, and not DFT (134 atoms): 47 s on one shared H100.", "search for poses with the learned potential PET-MAD-S 1.6.0 and D3 (134 atoms): 1,044 s on 16 vCPUs (Intel Xeon).", "run in the DFT code that needed more memory, 8 runs: 130 to 592 s each on 8 vCPUs (AMD EPYC, Intel Xeon).", "r²SCAN+rVV10 first steps from several poses in the DFT code, 3 runs (134 atoms): 788 to 2,347 s each on 16 vCPUs (AMD EPYC, Intel Xeon).", "r²SCAN+rVV10 relaxation, 4 runs (134 atoms): 596 to 3,200 s each on 16 vCPUs (AMD EPYC, Intel Xeon).", "r²SCAN+rVV10 single point, 3 runs (134 atoms): 378 to 1,061 s each on 32 vCPUs (Intel Xeon).", "rev-vdW-DF2 relaxation (134 atoms): 584 s on 16 vCPUs (Intel Xeon).", "rev-vdW-DF2 single point (134 atoms): 167 s on 32 vCPUs (Intel Xeon).", "vdW-DF2 relaxation (134 atoms): 3,575 s on 16 vCPUs (Intel Xeon).", "vdW-DF2 single point (134 atoms): 172 s on 32 vCPUs (Intel Xeon)."]}